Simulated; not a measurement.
{"material": "amorphous SiO₂/largely crystalline HfO₂ with an oxide layer of 75% Zr and 25% Lu", "family": "dipole layers between amorphous silica and largely crystalline hafnia", "design": {"dopant": "Zr", "codopant": "Lu", "share": 25}, "added_cations_1e14_per_cm2": {"Lu": 1.81, "Zr": 5.44}, "method": "Learned potentials made this structure. NEP89 quenched the two films, and PET-MAD relaxed them, and then, with every mass set to 25 u, melted the middle of the stack at 5000 K, held it at 3200 K for 4.5 ps, cooled it to 1400 K in 9 ps and then to 100 K, and relaxed it. r²SCAN at 500 eV (PAW, Γ point, dipole correction) then relaxed it for up to 12 steps, towards 0.12 eV/Å. Atoms tagged 0 stayed where the potentials put them, and those tagged 2 moved as one body. The undoped stacks' and crystalline oxides' values were calculated beforehand in the DFT code, with the same PAW files. A threshold shift is the vacuum step of a blank, which is the same stack with a layer of HfO₂, less this stack's.", "check_against_measurements": "This method missed its check: for six elements, differences between mean shifts were 0.32 V off, where 0.25 was allowed and predicting no change gives 0.44. That supports a large change's direction, and not its size. The other quantities are unchecked. No measured shift was compared for Lu. No measured shift was compared for Zr.", "limits": "There is no silicon channel, gate metal or fixed charge, and the layer was put at the interface by hand. The potentials have no explicit long-range electrostatics. PET-MAD's energies favour large dipoles more than r²SCAN's do, so it probably exaggerates differences between layers. The slab's free faces can set its gap. The melt's height is fixed by an assumed volume for each oxide, which the added thickness mostly repeats.", "note": "This is one small glass. Its step scatters from glass to glass by 0.6 to 1.2 V, depending on the layer, so only the mean of many is a prediction. A state's shares are as the DFT code divides it among the atoms, and another division would give other shares.", "zero_of_the_shifts": "The blank only adds HfO₂ to HfO₂, which should shift nothing, yet its vacuum step lies 0.26 ± 0.05 V from that of the stack with no layer, for an unknown cause. So the zero of these shifts is unsure by about that much, and those from the blank were mostly more negative than the measured ones. This layer's mean shift is negative from the blank and positive from the stack with no layer, so the calculation doesn't show which way it moves a threshold.", "threshold_shift_of_all_cells_V": {"mean": -0.093, "standard_error": 0.061, "cells": 127, "mean_from_the_stack_with_no_layer": 0.165}, "r2SCAN": {"vacuum_step_hafnia_less_silica_eV": -0.42, "slab_gap_eV": 3.892, "highest_filled_state_shares": {"O": 0.94, "Si": 0.0, "Hf": 0.03, "Zr": 0.0, "Lu": 0.02}, "lowest_empty_state_shares": {"O": 0.35, "Si": 0.01, "Hf": 0.14, "Zr": 0.5, "Lu": 0.01}, "threshold_shift_V": -0.034, "largest_force_left_eV_per_angstrom": 0.047, "dopants": {"Lu": {"effective_coordination_number": 5.06, "oxygen_bond_angstrom": 2.192, "share_of_its_oxygens_on_Si": 0.45, "share_of_its_oxygens_on_Hf": 0.45}, "Zr": {"effective_coordination_number": 5.27, "oxygen_bond_angstrom": 2.078, "share_of_its_oxygens_on_Si": 0.36, "share_of_its_oxygens_on_Hf": 0.68}}, "Si_O_Si_bridges": 42, "oxygens_on_one_Si": 12, "O_O_bonds": 0}, "structure_from_the_learned_potentials": {"cell_angstrom": [10.5, 10.5, 30.0], "elements": "O O Si Si Si O O O Si O O Si O O Si O Si O Si Si O O O O O Si O Si O O O O Si O Si Si O O Si O O O O Si O O O O O O Si O O Si O O O O O O Si O Si O Si Si O O O Si Si O O O O O O O Hf O O Hf O Hf O Hf Hf O Hf O Hf Hf O O Hf O O O Hf O O O O O O Hf O O Hf O O Hf O O Hf O Hf O Hf O Hf Hf Hf O Hf O Hf O O O Hf O O O O O O O O O Hf O O Hf Zr O O O O Zr O O O Zr Zr O O Lu O O O O Lu Zr O O Zr", "tags": "11100011100110011011101000011110000000100010011110101111001111101011100022111121112122111221121122212221122111211111211112212211121212112211111211111111111111111111111", "positions_angstrom": [[5.714, 10.07, 11.706], [9.623, 0.597, 10.953], [0.672, 6.299, 11.307], [5.177, 0.056, 7.207], [10.236, 8.836, 7.592], [8.065, 0.122, 8.906], [5.569, 1.982, 12.897], [2.495, 3.368, 13.292], [6.318, 2.786, 11.61], [1.141, 4.42, 7.986], [4.697, 5.555, 6.026], [1.52, 3.278, 11.949], [9.011, 1.253, 13.513], [2.021, 5.082, 5.621], [1.091, 3.98, 6.42], [7.396, 8.284, 17.387], [5.647, 0.288, 13.191], [6.965, 6.523, 7.169], [9.035, 9.936, 10.017], [4.616, 4.105, 9.567], [1.132, 6.42, 9.746], [5.476, 10.496, 8.77], [7.899, 6.818, 9.501], [4.266, 1.364, 6.807], [8.49, 2.088, 7.177], [3.159, 6.142, 6.152], [2.283, 10.496, 5.836], [5.339, 0.388, 10.326], [1.062, 4.761, 11.648], [2.018, 2.484, 10.667], [3.243, 4.935, 9.792], [9.384, 10.019, 6.797], [2.674, 8.983, 6.35], [4.204, 9.258, 6.927], [2.622, 1.268, 6.82], [8.585, 3.684, 6.833], [8.774, 4.814, 8.013], [2.877, 6.382, 7.739], [2.944, 1.661, 9.646], [6.706, 0.15, 6.6], [2.934, 7.616, 5.468], [1.292, 8.655, 7.181], [1.198, 7.343, 12.397], [8.154, 0.487, 7.328], [1.854, 2.555, 6.241], [8.396, 8.819, 11.03], [4.058, 2.671, 9.063], [7.15, 7.268, 14.538], [5.371, 3.984, 11.007], [9.471, 7.399, 7.4], [6.698, 6.175, 13.469], [7.084, 4.106, 6.242], [7.072, 6.646, 11.975], [10.15, 0.852, 12.45], [7.385, 4.787, 14.048], [6.73, 10.385, 14.249], [10.009, 3.853, 5.987], [5.543, 4.683, 8.39], [4.416, 7.572, 15.49], [9.555, 6.393, 11.46], [8.229, 7.193, 11.012], [5.062, 5.965, 13.428], [1.75, 4.251, 14.593], [2.164, 1.002, 8.379], [4.291, 6.078, 14.836], [2.068, 5.464, 8.802], [0.217, 2.424, 12.402], [3.728, 0.581, 10.545], [6.304, 1.686, 10.428], [8.352, 6.4, 8.032], [6.032, 5.204, 6.916], [10.206, 9.215, 9.173], [9.342, 3.389, 22.888], [1.836, 10.25, 22.269], [7.267, 9.072, 20.573], [6.95, 1.191, 19.825], [0.012, 6.835, 15.344], [4.974, 3.282, 19.946], [3.279, 8.65, 22.717], [1.464, 3.341, 18.735], [7.559, 4.578, 20.891], [8.665, 8.704, 18.963], [9.921, 8.734, 24.532], [5.887, 3.783, 21.664], [1.867, 1.655, 24.194], [3.048, 1.614, 22.531], [0.477, 8.45, 13.936], [5.024, 5.794, 21.622], [6.818, 3.933, 16.063], [4.096, 3.432, 22.683], [8.654, 1.471, 22.683], [0.551, 0.066, 20.56], [0.911, 6.293, 18.59], [6.778, 4.806, 23.428], [6.052, 0.042, 21.458], [2.992, 8.28, 17.519], [9.733, 7.084, 22.646], [7.18, 7.797, 24.459], [5.904, 6.67, 23.507], [1.906, 1.747, 20.848], [9.847, 10.225, 22.392], [1.472, 3.606, 22.394], [1.948, 8.702, 24.347], [6.69, 2.034, 22.235], [9.282, 9.084, 14.842], [0.593, 6.976, 24.107], [1.69, 6.865, 22.409], [9.808, 1.776, 20.926], [6.255, 7.14, 20.47], [2.423, 5.046, 20.62], [1.86, 5.081, 24.417], [5.533, 1.553, 18.278], [10.106, 1.501, 17.112], [8.09, 5.495, 16.863], [8.02, 4.965, 18.882], [8.248, 6.844, 19.616], [8.687, 5.293, 22.648], [10.009, 8.308, 17.435], [0.528, 3.423, 20.512], [3.467, 5.648, 17.837], [0.886, 6.781, 20.495], [2.99, 5.226, 22.708], [0.479, 3.438, 24.088], [6.028, 5.81, 18.852], [8.35, 8.593, 23.054], [9.863, 1.473, 24.375], [3.458, 9.518, 19.133], [10.195, 5.229, 21.032], [7.321, 0.817, 17.316], [7.346, 10.387, 23.052], [3.362, 4.08, 19.023], [9.883, 5.264, 24.428], [2.535, 0.733, 15.884], [5.364, 8.441, 22.27], [7.434, 6.941, 22.133], [2.739, 8.421, 20.695], [3.909, 6.817, 23.769], [4.275, 0.074, 22.955], [7.003, 3.297, 18.026], [10.466, 8.527, 20.247], [8.59, 1.71, 18.611], [1.723, 0.102, 18.775], [4.55, 0.41, 20.072], [0.655, 10.323, 23.982], [1.558, 1.748, 17.375], [1.873, 8.669, 15.264], [2.719, 5.591, 14.745], [0.197, 4.355, 14.251], [0.641, 10.228, 12.971], [8.535, 7.434, 15.968], [2.118, 3.278, 15.814], [3.64, 2.346, 17.959], [5.222, 5.282, 15.923], [1.153, 7.341, 16.956], [8.972, 3.383, 13.611], [5.01, 8.122, 19.221], [4.619, 10.307, 17.418], [3.795, 2.12, 14.829], [8.266, 2.761, 15.339], [5.454, 2.46, 16.008], [4.216, 0.094, 14.003], [7.796, 3.263, 11.954], [8.318, 0.47, 15.443], [3.647, 9.552, 15.782], [9.442, 0.024, 19.241], [9.419, 3.544, 19.07], [4.904, 6.912, 17.572]]}, "structure_after_r2SCAN": {"cell_angstrom": [10.5, 10.5, 30.0], "elements": "O O Si Si Si O O O Si O O Si O O Si O Si O Si Si O O O O O Si O Si O O O O Si O Si Si O O Si O O O O Si O O O O O O Si O O Si O O O O O O Si O Si O Si Si O O O Si Si O O O O O O O Hf O O Hf O Hf O Hf Hf O Hf O Hf Hf O O Hf O O O Hf O O O O O O Hf O O Hf O O Hf O O Hf O Hf O Hf O Hf Hf Hf O Hf O Hf O O O Hf O O O O O O O O O Hf O O Hf Zr O O O O Zr O O O Zr Zr O O Lu O O O O Lu Zr O O Zr", "tags": "11100011100110011011101000011110000000100010011110101111001111101011100022111121112122111221121122212221122111211111211112212211121212112211111211111111111111111111111", "positions_angstrom": [[5.694, 10.11, 11.708], [9.595, 0.653, 10.93], [0.638, 6.359, 11.259], [5.177, 0.056, 7.207], [10.236, 8.836, 7.592], [8.065, 0.122, 8.906], [5.537, 2.037, 12.851], [2.433, 3.494, 13.23], [6.3, 2.819, 11.575], [1.141, 4.42, 7.986], [4.697, 5.555, 6.026], [1.462, 3.344, 11.897], [8.964, 1.34, 13.496], [2.021, 5.082, 5.621], [1.091, 3.98, 6.42], [7.276, 8.466, 17.303], [5.598, 0.355, 13.183], [6.965, 6.523, 7.169], [9.043, 9.961, 10.015], [4.597, 4.123, 9.56], [1.124, 6.462, 9.701], [5.476, 10.496, 8.77], [7.883, 6.862, 9.474], [4.266, 1.364, 6.807], [8.49, 2.088, 7.177], [3.159, 6.142, 6.152], [2.283, 10.496, 5.836], [5.332, 0.413, 10.321], [0.986, 4.803, 11.547], [1.981, 2.508, 10.648], [3.232, 4.958, 9.803], [9.384, 10.019, 6.797], [2.674, 8.983, 6.35], [4.204, 9.258, 6.927], [2.622, 1.268, 6.82], [8.585, 3.684, 6.833], [8.774, 4.814, 8.013], [2.877, 6.382, 7.739], [2.925, 1.69, 9.643], [6.706, 0.15, 6.6], [2.934, 7.616, 5.468], [1.292, 8.655, 7.181], [1.161, 7.393, 12.359], [8.154, 0.487, 7.328], [1.854, 2.555, 6.241], [8.378, 8.862, 11.023], [4.019, 2.706, 9.033], [7.092, 7.374, 14.458], [5.338, 4.01, 10.997], [9.471, 7.399, 7.4], [6.613, 6.276, 13.41], [7.084, 4.106, 6.242], [7.014, 6.7, 11.91], [10.102, 0.928, 12.434], [7.264, 4.869, 13.97], [6.681, 10.476, 14.244], [10.009, 3.853, 5.987], [5.543, 4.683, 8.39], [4.288, 7.717, 15.427], [9.522, 6.449, 11.423], [8.195, 7.243, 10.985], [4.973, 6.12, 13.356], [1.664, 4.395, 14.517], [2.164, 1.002, 8.379], [4.198, 6.23, 14.763], [2.068, 5.464, 8.802], [0.175, 2.49, 12.378], [3.725, 0.629, 10.54], [6.29, 1.718, 10.392], [8.352, 6.4, 8.032], [6.032, 5.204, 6.916], [10.206, 9.215, 9.173], [9.185, 3.579, 22.83], [1.679, 10.439, 22.212], [7.118, 9.246, 20.517], [6.812, 1.365, 19.77], [-0.086, 6.933, 15.318], [4.812, 3.464, 19.899], [3.122, 8.84, 22.66], [1.32, 3.487, 18.668], [7.386, 4.782, 20.822], [8.517, 8.883, 18.905], [9.764, 8.923, 24.475], [5.729, 3.964, 21.618], [1.71, 1.844, 24.136], [2.891, 1.803, 22.474], [0.39, 8.512, 13.895], [4.87, 5.984, 21.572], [6.706, 4.067, 15.993], [3.939, 3.621, 22.626], [8.496, 1.66, 22.626], [0.4, 0.246, 20.502], [0.756, 6.442, 18.562], [6.62, 4.995, 23.371], [5.896, 0.213, 21.413], [2.865, 8.439, 17.471], [9.576, 7.273, 22.589], [7.022, 7.986, 24.402], [5.747, 6.859, 23.45], [1.757, 1.944, 20.79], [9.69, 10.414, 22.335], [1.314, 3.795, 22.337], [1.791, 8.891, 24.29], [6.535, 2.218, 22.165], [9.215, 9.191, 14.792], [0.436, 7.166, 24.05], [1.533, 7.055, 22.352], [9.66, 1.962, 20.865], [6.104, 7.297, 20.411], [2.272, 5.23, 20.55], [1.702, 5.27, 24.36], [5.393, 1.707, 18.239], [9.982, 1.646, 17.057], [7.959, 5.643, 16.797], [7.872, 5.136, 18.819], [8.096, 7.022, 19.541], [8.53, 5.483, 22.591], [9.886, 8.442, 17.405], [0.376, 3.608, 20.447], [3.293, 5.8, 17.74], [0.714, 6.959, 20.456], [2.833, 5.416, 22.651], [0.322, 3.628, 24.031], [5.875, 5.976, 18.786], [8.192, 8.782, 22.996], [9.706, 1.662, 24.318], [3.322, 9.685, 19.085], [10.03, 5.408, 20.979], [7.184, 0.994, 17.261], [7.189, 10.576, 22.994], [3.207, 4.241, 18.954], [9.726, 5.453, 24.371], [2.416, 0.878, 15.816], [5.206, 8.631, 22.213], [7.279, 7.136, 22.076], [2.593, 8.612, 20.639], [3.752, 7.006, 23.712], [4.118, 0.264, 22.898], [6.852, 3.471, 17.965], [10.313, 8.711, 20.208], [8.449, 1.886, 18.56], [1.588, 0.282, 18.726], [4.396, 0.583, 20.023], [0.498, 10.512, 23.924], [1.437, 1.899, 17.313], [1.749, 8.801, 15.229], [2.635, 5.726, 14.642], [0.117, 4.496, 14.146], [0.588, 10.294, 12.938], [8.428, 7.567, 15.932], [2.003, 3.423, 15.74], [3.518, 2.53, 17.876], [5.121, 5.439, 15.855], [1.039, 7.471, 16.931], [8.9, 3.479, 13.566], [4.863, 8.28, 19.159], [4.481, 10.47, 17.379], [3.691, 2.242, 14.751], [8.164, 2.881, 15.284], [5.337, 2.622, 15.908], [4.152, 0.194, 13.969], [7.775, 3.318, 11.894], [8.269, 0.591, 15.439], [3.514, 9.697, 15.746], [9.305, 0.2, 19.178], [9.273, 3.722, 19.013], [4.742, 7.061, 17.517]]}, "run_times": ["melt and quench of 2 cells with the learned potential PET-MAD, 64 runs (167 atoms): 2,313 to 8,141 s each on 4 vCPUs (AMD EPYC, Intel Xeon).", "r²SCAN relaxation, 128 runs (167 atoms): 123 to 738 s each on 16 vCPUs (AMD EPYC, Intel Xeon).", "HSE06 single point, 4 runs (167 atoms): 659 to 696 s each on 16 vCPUs (AMD EPYC)."]}